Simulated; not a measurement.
{"step": "2 NH2* → NH3* + NH*", "face": "W(110)", "about": "Part of a network of reactions for the thermal atomic layer deposition of W on itself. The slab was cut from the crystal at rev-vdW-DF2's lattice (a = 3.172 Å), and is 6.7 Å thick, with its lowest 50% of atoms held. In rev-vdW-DF2's tests of this slab with Cl, CO and an adatom, a finer k-mesh than the energies' moved an energy of adsorption by up to 0.04 eV (2.1%), a wider cell (where the site was the same) by 0.010 eV (0.5%), and more held layers by 0.02 eV (0.8%), where the percentages are of those energies' mean size.", "method": "Plane-wave PAW DFT in our DFT code. rev-vdW-DF2 made the structures and vibrations, from starts that learned potentials proposed, and r²SCAN+rVV10, optB88-vdW and RPBE are single points on those structures. optB88-vdW is close kin to rev-vdW-DF2, so their agreement shows little, and RPBE has no dispersion, so it binds large fragments too weakly. A star marks what is adsorbed. Each fragment is alone in its cell on a clean face, where a film that grows is crowded and rough. Energies are electronic, with no zero-point energy unless they say so. The slab is W64, with its lowest 32 atoms held, in a cell of 1.14 nm² by 22.5 Å, with a dipole correction. Its k-mesh is 3×3 for structures and 3×3 for energies, which are extrapolated from a Gaussian smearing of 0.2 eV. Each energy had a search for lower electronic states. rev-vdW-DF2's also tested for a magnet, and the other methods have spin only where it found one. Wavenumbers are with the slab held still, so by the reduced mass the stretch of a bond to one of its atoms is too low, by up to about half where that atom is much the lighter. Reactants and products are each at their lowest found, and apart, from runs that aren't among those timed here. Atoms count as bonded within 1.22 times the sum of their covalent radii plus 0.1 Å, and hollows of different stacking aren't told apart.", "search": "The learned potential PET-MAD began 18 scans and 40 guesses with the bonds half made, and refined the lowest, which it also tried at 24 other places. Another learned potential climbed from 32 copies of the lowest tops. DFT tried 2 of the lowest paths, and a lower one may exist. Moves between sites and conformers are taken to be faster than the step. One calculator jumped between all these structures, which is the likely cause of any warning on its trajectory's energy.", "known_errors": ["Against 15 barriers of small molecules on Ru, Rh, Ir and NiAl, derived from measurements (three are those of functionals that match molecular beams, one of them RPBE), the mean absolute error was 0.41 eV (46% of the mean size) in rev-vdW-DF2, 0.50 (55%) in r²SCAN+rVV10, 0.35 (39%) in optB88-vdW and 0.16 (18%) in RPBE. On average rev-vdW-DF2 put the 7 from the gas 0.56 eV (77%) too low, the 5 splittings on the surface 0.29 eV (31%) too low and the 3 recombinations 0.28 eV (22%) too high. In rev-vdW-DF2, 29 differences between them of over 0.2 eV (0.87 on average) were 58% off, and 86% had the right sign. So rev-vdW-DF2 missed our pass mark (0.2 eV and 25%, with differences under 50% off and 85% right in sign). RPBE met it. Trends between faces are barely tested. No measured case had a halogen, a precursor or a large ligand, or was on Mo or a silicide.", "A random 162 steps were searched again on PET-MAD alone, about three times as hard and from another seed. In rev-vdW-DF2 its top was over 0.1 eV lower (about 14% of a typical barrier) in 24, and that much higher in 11. Only 10 of the lower ones were converged saddles that lead to the products, and those were at most 0.5 eV lower.", "As a test of the program alone, VASP made r²SCAN+rVV10 single points on the same structures for 1099 steps of smaller fragments without spin. Its barriers differed from our DFT code's by a mean 0.004 eV (0.6% of their mean size), and by at most 0.03."], "outcome": "The top is a saddle that was converged on DFT's forces, with a negative curvature along its mode. DFT relaxations from its two sides gave the structures before and after it. Those could stop at 0.05 eV/Å, so either may be a shelf and no true minimum.", "top_above_the_reactants_eV": {"rev-vdW-DF2": 1.1, "r²SCAN+rVV10": 1.16, "optB88-vdW": 1.11, "RPBE": 1.08, "range": "0.08 eV, 7% of their mean size (0.06 eV without RPBE)"}, "reaction_energy_eV": {"rev-vdW-DF2": -0.1, "r²SCAN+rVV10": -0.16, "optB88-vdW": -0.08, "RPBE": -0.17, "range": "0.09 eV, 71% of their mean size (0.08 eV without RPBE)", "signs": "agree"}, "rates": {"about": "By transition-state theory, at kT/h over the highest in free energy of the top and the two sides, with no tunnelling, diffusion or count of equivalent paths. Where two fragments meet, a constant is per site, and is to be multiplied by both coverages. The adsorbate's atoms vibrate harmonically on a rigid slab, with imaginary modes and those under 50 cm⁻¹ raised to that, which understates the entropy of what is loosely bound.", "°C": [200, 300, 400], "forward": {"rev-vdW-DF2_zero_point_change_to_the_top_eV": -0.16, "rev-vdW-DF2_prefactor_over_the_top_at_300_°C_per_s": "9.9e+12", "log10_rate_constant_per_s": {"rev-vdW-DF2": [2.9, 4.7, 6.0], "r²SCAN+rVV10": [2.3, 4.2, 5.5], "optB88-vdW": [2.8, 4.6, 5.9], "RPBE": [3.1, 4.9, 6.1], "range": [0.8, 0.7, 0.6], "range_without_RPBE": [0.6, 0.5, 0.5]}}, "backward": {"rev-vdW-DF2_zero_point_change_to_the_top_eV": -0.14, "rev-vdW-DF2_prefactor_over_the_top_at_300_°C_per_s": "1.0e+12", "log10_rate_constant_per_s": {"rev-vdW-DF2": [0.7, 2.6, 4.0], "r²SCAN+rVV10": [-0.6, 1.6, 3.2], "optB88-vdW": [0.8, 2.7, 4.1], "RPBE": [0.2, 2.2, 3.7], "range": [1.4, 1.1, 0.9], "range_without_RPBE": [1.4, 1.1, 0.9]}}}, "in_rev-vdW-DF2": {"apart": {"NH2*": "N to 2 W", "NH3*": "N to 1 W", "NH*": "N to 3 W"}, "along_the_path": {"before": {"eV_against_the_top_on_the_structures_mesh": -1.03, "parting_N1–H2_Å": 1.02, "forming_H2–N4_Å": 3.12, "bonded": "N to 2 W (×2)"}, "top": {"eV_against_the_top_on_the_structures_mesh": 0.0, "parting_N1–H2_Å": 1.25, "forming_H2–N4_Å": 1.36, "bonded": "N to 2 W; N to 1 W"}, "after": {"eV_against_the_top_on_the_structures_mesh": -1.13, "parting_N1–H2_Å": 2.96, "forming_H2–N4_Å": 1.02, "bonded": "N to 3 W; N to 1 W"}}, "at_the_top": {"bonds_to_the_slab_Å": {"N1–W(s)": [2.11, 2.12], "N4–W(s)": [2.13]}, "own_bonds_Å": {"N1–H2": 1.25, "N1–H3": 1.03, "N4–H5": 1.02, "N4–H6": 1.02}, "bader_charge_e": -0.94, "bader_charges_e": {"N1": -1.3, "H2": 0.47, "H3": 0.35, "N4": -1.16, "H5": 0.35, "H6": 0.36}, "work_function_eV": {"clean": 5.02, "with_it": 4.45}, "d_band_centre_of_the_bonded_atoms_when_clean_eV": 0.0, "largest_move_of_a_slab_atom_Å": 0.16, "wavenumbers_cm-1": "1318i 125 178 317 415 455 543 569 662 707 733 828 1338 1459 1535 3331 3352 3437", "structure_Å": "N1 0.00 0.00 1.64; H2 -0.11 -1.13 2.16; H3 -0.05 0.77 2.31; N4 -0.37 -2.46 2.25; H5 -1.24 -2.61 2.78; H6 0.38 -2.97 2.73; W(s) 1.39 -0.16 0.06; W(s) -1.41 -0.11 0.06; W(s) -0.49 -2.81 0.15"}}, "run_times": ["a search for a fragment's poses with the learned potential PET-MAD (67 atoms): 42 s on 16 vCPUs (Intel Xeon).", "a search for a step's saddles with the learned potential PET-MAD (70 atoms): 418 s on 16 vCPUs (AMD EPYC 9755).", "rev-vdW-DF2 search for a saddle and its ends in our DFT code, with the learned potential PET-MAD choosing the steps (70 atoms): 2,851 s on 16 vCPUs (AMD EPYC 9755).", "rev-vdW-DF2 relaxation of a slab in our DFT code (64 atoms): 78 s on 16 vCPUs (Intel Xeon).", "rev-vdW-DF2 single point on a slab in our DFT code, with a search for lower electronic states, 3 runs (64 to 70 atoms): 35 to 506 s each on 16 vCPUs (AMD EPYC, AMD EPYC 9755).", "r²SCAN+rVV10 single point on a slab in our DFT code, with a search for lower electronic states, 2 runs (64 to 70 atoms): 196 to 254 s each on 16 vCPUs (AMD EPYC 9755, Intel Xeon).", "optB88-vdW single point on a slab in our DFT code, with a search for lower electronic states, 2 runs (64 to 70 atoms): 75 to 127 s each on 16 vCPUs (AMD EPYC, AMD EPYC 9755).", "RPBE single point on a slab in our DFT code, with a search for lower electronic states, 2 runs (64 to 70 atoms): 36 to 80 s each on 16 vCPUs (AMD EPYC, AMD EPYC 9755).", "searches for saddles and their ends with a learned potential, and not DFT (70 atoms): 7 s on one shared H100.", "rev-vdW-DF2 force constants of an adsorbate by finite differences in our DFT code (70 atoms): 2,754 s on 16 vCPUs (AMD EPYC 9755)."]}